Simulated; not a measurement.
{"formula": "Ac2NCl3", "space_group": "Ibam", "property": "orbital make-up of the electronic states", "method": {"name": "r²SCAN+rVV10, with Löwdin's projections of the states", "program": "our DFT code", "known_error": "In our tests on 61 crystals, our DFT code and VASP agreed within 0.05 eV on a centre and 1 point on a share nine times in ten, but another choice of orbitals often changes a share by 10 to 60% of itself, and typically moves a centre by 0.1 eV, or by 0.3 for an early metal's d and 0.7 for a metal's p."}, "notes": ["Our DFT code projects the states on free atoms' orbitals, made orthogonal by Löwdin's method, and our own script averages over energy, so counts and shares are approximate.", "A shell's centre is the mean energy of the middle 80% of its filled states, over all its element's atoms, and its marks are the means around their 10% and 90% points. Its count includes its share of the bonds, so a formally empty shell has one too.", "What a shell has below the lowest energy that is counted, as in the 2s bands of N, O and F, is left out, so its count can be short.", "Energies are from the valence-band top, and states are counted down to −12 eV. A shell may have gaps between its marks, so its centre is a mean and needn't be a level. Weight in a distant band can pull a mark far out, and the centre too.", "The shares of the highest filled and the lowest empty state are means over any states that are degenerate with them. Those within 0.3 eV can differ, since a flatter band nearby can outweigh that state.", "The rest of the states lies in shells that aren't named, such as most elements' outer s, or in no orbital, as between the atoms. Most metals' empty p shells aren't projected on, so their neighbours' counts and shares take in part of that weight.", "The d shell of Ac is wide enough to take in part of the neighbours' states, so its weight in the filled states can be too high.", "The f shell of Ac is empty in the free atom, so its count is mixed in from other states, and its weight in the filled states depends much on the projection.", "r²SCAN puts the empty f levels of Ac too low, so their share of the lowest empty states can be too high.", "The values leave out spin–orbit coupling.", "The remaining notes are on the crystal's structure and ground state.", "The gap of a halide in r²SCAN+rVV10 is typically 25 to 35% too narrow, by our tests."], "values": {"filled_shells": {"Ac 6d": {"electrons_per_atom": 1.4, "centre_eV": -2.27, "lower_mark_eV": -6.4, "upper_mark_eV": -0.3}, "Ac 5f": {"electrons_per_atom": 0.4, "centre_eV": -1.94, "lower_mark_eV": -6.2, "upper_mark_eV": -0.2}, "N 2p": {"electrons_per_atom": 3.8, "centre_eV": -0.4, "lower_mark_eV": -0.8, "upper_mark_eV": -0.2}, "Cl 3p": {"electrons_per_atom": 5.3, "centre_eV": -3.25, "lower_mark_eV": -4.2, "upper_mark_eV": -2.4}}, "shares_within_0.3_eV_of_the_valence_band_top_percent": {"N 2p": 62, "Ac 6d": 14, "Cl 3p": 10, "Ac 5f": 9, "the rest": 5}, "shares_within_0.3_eV_of_the_conduction_band_bottom_percent": {"Ac 6d": 78, "Ac 5f": 8, "Cl 3p": 4, "the rest": 9}, "shares_of_the_highest_filled_state_percent": {"N 2p": 69, "Ac 6d": 12, "Ac 5f": 10, "Cl 3p": 7, "the rest": 2}, "shares_of_the_lowest_empty_state_percent": {"Ac 6d": 79, "Ac 5f": 8, "Cl 3p": 4, "the rest": 10}}, "structure": {"cell": {"a": 7.02, "b": 14.273, "c": 6.32}, "sites": [["Ac", "8j", 0.1802, 0.0957, 0], ["N", "4a", 0, 0, 0.25], ["Cl", "4b", 0.5, 0, 0.25], ["Cl", "8j", 0.2035, 0.8077, 0]], "relaxed_in": "r²SCAN+rVV10", "starting_structure": "a calculated one, made by putting other elements into a structure from the Materials Project or the Crystallography Open Database and relaxing it with the learned potential PET-OMat"}, "ground_state": {"method": "r²SCAN+rVV10", "program": "our DFT code", "energy_above_hull_meV_per_atom": 0, "magnetic_order": "none"}, "run_times": {"this_property": ["Our DFT code, r²SCAN+rVV10 single point with density of states (12 atoms, 5×5×5 k-mesh, 10×10×10 k-mesh for the density of states): 63 s on 16 vCPUs (Intel Xeon)."]}}